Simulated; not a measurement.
{"material": "amorphous SiO₂/largely crystalline HfO₂ with an oxide layer of 75% Te and 25% Dy", "family": "dipole layers between amorphous silica and largely crystalline hafnia", "design": {"dopant": "Te", "codopant": "Dy", "share": 25}, "added_cations_1e14_per_cm2": {"Dy": 1.81, "Te": 5.44}, "method": "Learned potentials made this structure. NEP89 quenched the two films, and PET-MAD relaxed them, and then, with every mass set to 25 u, melted the middle of the stack at 5000 K, held it at 3200 K for 4.5 ps, cooled it to 1400 K in 9 ps and then to 100 K, and relaxed it. r²SCAN in our DFT code at 500 eV (PAW, Γ point, dipole correction) then relaxed it for up to 12 steps, towards 0.12 eV/Å. Atoms tagged 0 stayed where the potentials put them, and those tagged 2 moved as one body. The undoped stacks' and crystalline oxides' values were calculated beforehand in our DFT code, with the same PAW files. A threshold shift is the vacuum step of a blank, which is the same stack with a layer of HfO₂, less this stack's. The learned potential is poor for open 4f shells, so it melted Y in place of Dy, and only the DFT relaxation tells the two apart. There Dy is trivalent, with its 4f electrons held in the core, so their levels are left out of the gap.", "check_against_measurements": "This method missed its check: for six elements, differences between mean shifts were 0.32 V off, where 0.25 was allowed and predicting no change gives 0.44. That supports a large change's direction, and not its size. The other quantities are unchecked. Measured with Dy alone, in other stacks: about −0.25 V from a 1 nm cap, of which an unknown share reached the interface (Van Elshocht et al., Journal of Vacuum Science and Technology B 27, 209, 2009). No measured shift was compared for Te.", "limits": "There is no silicon channel, gate metal or fixed charge, and the layer was put at the interface by hand. The potentials have no explicit long-range electrostatics. PET-MAD's energies favour large dipoles more than r²SCAN's do, so it probably exaggerates differences between layers. The slab's free faces can set its gap. The melt's height is fixed by an assumed volume for each oxide, which the added thickness mostly repeats.", "note": "This is one small glass. Its step scatters from glass to glass by 0.6 to 1.2 V, depending on the layer, so only the mean of many is a prediction. A state's shares are as our DFT code divides it among the atoms, and another division would give other shares.", "caution": "Some of these results are doubtful; see the notes after them.", "zero_of_the_shifts": "The blank only adds HfO₂ to HfO₂, which should shift nothing, yet its vacuum step lies 0.26 ± 0.05 V from that of the stack with no layer, for an unknown cause. So the zero of these shifts is unsure by about that much, and those from the blank were mostly more negative than the measured ones.", "threshold_shift_of_all_cells_V": {"mean": -0.775, "standard_error": 0.076, "cells": 127, "mean_from_the_stack_with_no_layer": -0.503}, "r2SCAN": {"vacuum_step_hafnia_less_silica_eV": -1.945, "slab_gap_eV": 1.668, "highest_filled_state_shares": {"O": 0.72, "Si": 0.05, "Hf": 0.0, "Te": 0.24, "Dy": 0.0}, "lowest_empty_state_shares": {"O": 0.44, "Si": 0.01, "Hf": 0.01, "Te": 0.54, "Dy": 0.0}, "threshold_shift_V": -0.058, "largest_force_left_eV_per_angstrom": 0.104, "dopants": {"Dy": {"effective_coordination_number": 4.91, "oxygen_bond_angstrom": 2.245, "share_of_its_oxygens_on_Si": 0.27, "share_of_its_oxygens_on_Hf": 0.55}, "Te": {"effective_coordination_number": 3.05, "oxygen_bond_angstrom": 1.917, "share_of_its_oxygens_on_Si": 0.35, "share_of_its_oxygens_on_Hf": 0.35}}, "Si_O_Si_bridges": 43, "oxygens_on_one_Si": 10, "O_O_bonds": 0}, "structure_from_the_learned_potentials": {"cell_angstrom": [10.5, 10.5, 31.0], "elements": "O O Si O Si Si Si O O O O Si O O O O O O O Si O Si O Si O Si Si O O Si O Si O O O O O Si O O Si O Si Si O O Si O O O O Si Si O O O Si O Si O O O O O O O O Si O Si Si O Hf O O Hf O Hf O O Hf O Hf O O O O O Hf Hf O O Hf O O O O Hf O O Hf O O O O O O O Hf Hf O O O O Hf O Hf O Hf Hf O O Hf Hf Hf O O Hf O O Hf O Hf O O O O Hf O Hf O O O O Te Te O O Dy Te O Dy O O O O Te O O O O Te O Te O O O", "tags": "01110001101101101001010101101101101111000100010111111011000110001001110122111111122221211221121121211211112212212122222112221121222221112211212111111111111111111111111", "positions_angstrom": [[1.367, 3.552, 9.479], [2.756, 5.56, 10.812], [6.928, 4.841, 10.042], [8.99, 3.262, 15.27], [2.68, 0.043, 7.684], [1.785, 3.06, 7.983], [7.221, 2.867, 6.368], [1.585, 7.614, 16.059], [9.188, 0.461, 10.548], [1.906, 1.447, 7.916], [4.283, 5.582, 13.484], [1.488, 8.368, 14.643], [5.672, 4.278, 9.071], [1.238, 5.418, 17.872], [3.837, 8.426, 11.181], [3.459, 10.0, 9.03], [1.774, 9.966, 14.985], [0.466, 3.497, 7.058], [2.461, 7.602, 9.01], [2.552, 0.591, 14.101], [6.526, 1.433, 5.967], [9.426, 8.939, 13.041], [8.234, 2.994, 7.72], [7.97, 9.948, 10.856], [9.153, 5.465, 6.99], [3.821, 8.845, 12.734], [1.003, 2.193, 12.192], [6.089, 9.77, 7.201], [1.237, 1.119, 10.982], [6.585, 9.983, 13.388], [8.081, 5.749, 9.309], [0.176, 10.412, 10.861], [1.908, 3.502, 11.98], [5.876, 3.805, 6.581], [8.615, 8.597, 11.619], [0.066, 9.941, 12.432], [6.066, 5.57, 11.221], [1.538, 4.551, 10.754], [10.291, 7.312, 8.303], [7.688, 7.738, 7.778], [4.943, 3.433, 7.892], [9.075, 7.466, 17.081], [8.811, 6.591, 8.111], [9.366, 3.856, 6.838], [3.839, 0.305, 6.536], [8.096, 9.443, 13.934], [5.399, 0.698, 6.933], [6.861, 0.019, 11.887], [10.471, 5.0, 11.024], [9.949, 2.654, 12.163], [3.298, 10.391, 12.847], [9.229, 4.795, 14.679], [9.3, 4.08, 11.712], [5.242, 8.067, 8.991], [7.961, 3.815, 10.836], [8.13, 5.741, 15.346], [3.756, 8.474, 9.562], [8.5, 3.417, 5.448], [6.584, 8.789, 8.368], [6.2, 0.704, 14.388], [0.24, 5.181, 15.177], [1.533, 9.385, 7.388], [3.312, 3.668, 7.681], [7.314, 9.8, 9.417], [5.361, 8.888, 13.36], [0.505, 9.265, 9.78], [5.182, 1.82, 8.123], [7.957, 6.365, 16.828], [1.433, 1.648, 13.641], [5.185, 2.057, 14.418], [1.046, 8.33, 8.566], [3.71, 1.374, 14.965], [8.383, 9.606, 24.017], [4.885, 0.541, 25.544], [4.869, 4.027, 21.883], [1.298, 0.102, 20.356], [1.365, 9.303, 21.937], [4.792, 5.408, 20.23], [6.748, 9.187, 20.033], [4.802, 6.804, 21.698], [10.066, 2.679, 21.421], [10.131, 5.474, 23.736], [1.379, 4.355, 24.021], [3.133, 0.218, 23.733], [3.132, 5.465, 23.726], [3.122, 4.126, 19.982], [10.133, 0.223, 23.725], [5.678, 3.016, 15.583], [1.383, 5.288, 20.177], [6.633, 6.941, 25.118], [1.381, 0.54, 25.546], [1.374, 6.763, 21.635], [5.065, 10.318, 19.906], [1.379, 2.982, 25.495], [4.853, 8.668, 18.312], [10.139, 6.503, 19.729], [4.878, 2.983, 25.499], [8.355, 5.299, 20.081], [3.131, 2.939, 23.539], [3.051, 6.662, 19.808], [6.533, 2.61, 21.376], [8.38, 5.794, 25.552], [3.045, 9.588, 19.977], [1.338, 4.086, 21.861], [8.454, 6.762, 21.591], [1.389, 1.557, 21.747], [10.132, 8.196, 23.538], [6.632, 8.195, 23.534], [6.642, 7.824, 21.464], [10.133, 6.944, 25.123], [4.882, 5.792, 25.54], [4.741, 1.156, 18.148], [10.133, 2.947, 23.538], [8.284, 4.075, 21.768], [3.133, 6.938, 25.114], [3.132, 8.191, 23.53], [10.134, 1.69, 25.119], [6.634, 0.222, 23.727], [6.633, 1.688, 25.123], [3.082, 2.73, 21.425], [6.709, 1.164, 19.864], [8.384, 0.54, 25.545], [1.382, 9.605, 24.017], [3.133, 1.688, 25.123], [10.173, 7.868, 21.418], [4.658, 1.493, 21.193], [8.382, 8.235, 25.491], [3.117, 8.017, 21.387], [4.882, 8.233, 25.488], [8.384, 2.982, 25.493], [4.882, 4.35, 24.02], [6.633, 5.47, 23.729], [8.383, 4.357, 24.023], [8.551, 9.983, 18.255], [10.079, 1.188, 19.919], [6.603, 6.412, 19.991], [1.385, 8.234, 25.489], [4.884, 9.604, 24.017], [10.119, 4.008, 19.909], [8.358, 0.073, 20.252], [1.384, 5.793, 25.547], [8.327, 1.571, 21.707], [6.627, 2.943, 23.542], [2.342, 1.643, 19.359], [9.554, 2.688, 16.985], [1.822, 4.684, 16.231], [8.945, 4.833, 13.114], [4.91, 5.534, 18.062], [0.408, 7.649, 17.924], [4.747, 7.23, 17.164], [3.434, 3.317, 17.299], [5.792, 3.331, 17.632], [7.965, 5.134, 17.908], [10.434, 8.097, 14.028], [4.891, 9.31, 21.793], [0.044, 9.067, 19.748], [7.964, 0.07, 16.634], [1.02, 2.919, 16.491], [5.046, 2.697, 12.977], [9.728, 0.879, 16.259], [2.708, 8.0, 13.599], [2.962, 1.514, 17.542], [6.577, 7.259, 16.688], [4.44, 4.594, 11.999], [7.581, 1.872, 17.228], [6.429, 3.882, 19.805], [8.55, 9.312, 21.847]]}, "structure_after_r2SCAN": {"cell_angstrom": [10.5, 10.5, 31.0], "elements": "O O Si O Si Si Si O O O O Si O O O O O O O Si O Si O Si O Si Si O O Si O Si O O O O O Si O O Si O Si Si O O Si O O O O Si Si O O O Si O Si O O O O O O O O Si O Si Si O Hf O O Hf O Hf O O Hf O Hf O O O O O Hf Hf O O Hf O O O O Hf O O Hf O O O O O O O Hf Hf O O O O Hf O Hf O Hf Hf O O Hf Hf Hf O O Hf O O Hf O Hf O O O O Hf O Hf O O O O Te Te O O Dy Te O Dy O O O O Te O O O O Te O Te O O O", "tags": "01110001101101101001010101101101101111000100010111111011000110001001110122111111122221211221121121211211112212212122222112221121222221112211212111111111111111111111111", "positions_angstrom": [[1.367, 3.552, 9.479], [2.706, 5.541, 10.863], [6.91, 4.856, 10.039], [8.734, 3.315, 15.265], [2.68, 0.043, 7.684], [1.785, 3.06, 7.983], [7.221, 2.867, 6.368], [1.476, 7.454, 16.01], [9.146, 0.436, 10.61], [1.906, 1.447, 7.916], [4.231, 5.49, 13.42], [1.382, 8.244, 14.602], [5.672, 4.278, 9.071], [0.906, 5.374, 17.814], [3.813, 8.386, 11.176], [3.459, 10.0, 9.03], [1.638, 9.838, 14.971], [0.466, 3.497, 7.058], [2.461, 7.602, 9.01], [2.422, 0.471, 14.093], [6.526, 1.433, 5.967], [9.352, 8.876, 13.028], [8.234, 2.994, 7.72], [7.924, 9.915, 10.868], [9.153, 5.465, 6.99], [3.743, 8.751, 12.734], [0.929, 2.171, 12.223], [6.089, 9.77, 7.201], [1.172, 1.101, 11.017], [6.491, 9.902, 13.361], [8.081, 5.749, 9.309], [0.138, 10.376, 10.884], [1.841, 3.472, 12.01], [5.876, 3.805, 6.581], [8.558, 8.548, 11.603], [0.021, 9.86, 12.446], [6.046, 5.582, 11.21], [1.494, 4.522, 10.78], [10.291, 7.312, 8.303], [7.688, 7.738, 7.778], [4.943, 3.433, 7.892], [8.957, 7.447, 16.96], [8.811, 6.591, 8.111], [9.366, 3.856, 6.838], [3.839, 0.305, 6.536], [8.012, 9.391, 13.911], [5.399, 0.698, 6.933], [6.763, -0.063, 11.864], [10.423, 4.963, 11.03], [9.88, 2.653, 12.211], [3.179, 10.281, 12.848], [8.974, 4.827, 14.629], [9.231, 4.058, 11.698], [5.242, 8.067, 8.991], [7.916, 3.779, 10.796], [7.86, 5.791, 15.26], [3.756, 8.474, 9.562], [8.5, 3.417, 5.448], [6.584, 8.789, 8.368], [6.067, 0.638, 14.322], [-0.02, 5.234, 15.134], [1.533, 9.385, 7.388], [3.312, 3.668, 7.681], [7.314, 9.8, 9.417], [5.275, 8.797, 13.376], [0.505, 9.265, 9.78], [5.182, 1.82, 8.123], [7.76, 6.418, 16.755], [1.337, 1.572, 13.66], [5.0, 1.948, 14.356], [1.046, 8.33, 8.566], [3.581, 1.212, 14.991], [7.974, 9.518, 23.907], [4.476, 0.454, 25.434], [4.475, 3.975, 21.763], [0.915, 0.068, 20.236], [0.957, 9.256, 21.821], [4.39, 5.378, 20.096], [6.335, 9.14, 19.916], [4.392, 6.749, 21.568], [9.667, 2.61, 21.32], [9.721, 5.386, 23.626], [0.969, 4.267, 23.911], [2.724, 0.13, 23.622], [2.722, 5.378, 23.616], [2.726, 4.089, 19.882], [9.724, 0.136, 23.614], [5.52, 2.919, 15.497], [0.985, 5.231, 20.108], [6.223, 6.854, 25.008], [0.971, 0.452, 25.435], [0.974, 6.704, 21.562], [4.67, 10.276, 19.788], [0.969, 2.895, 25.385], [4.395, 8.622, 18.162], [9.777, 6.464, 19.636], [4.468, 2.896, 25.389], [7.969, 5.264, 19.989], [2.721, 2.852, 23.429], [2.622, 6.633, 19.702], [6.141, 2.57, 21.264], [7.97, 5.706, 25.441], [2.655, 9.544, 19.87], [0.939, 4.011, 21.762], [8.064, 6.706, 21.481], [1.004, 1.495, 21.637], [9.722, 8.109, 23.428], [6.222, 8.107, 23.424], [6.242, 7.775, 21.348], [9.723, 6.856, 25.013], [4.473, 5.705, 25.43], [4.412, 1.119, 18.064], [9.724, 2.86, 23.427], [7.877, 4.008, 21.666], [2.724, 6.851, 25.004], [2.723, 8.104, 23.42], [9.724, 1.603, 25.009], [6.224, 0.135, 23.617], [6.224, 1.601, 25.012], [2.694, 2.676, 21.31], [6.314, 1.123, 19.777], [7.974, 0.453, 25.435], [0.973, 9.518, 23.906], [2.723, 1.601, 25.013], [9.781, 7.822, 21.302], [4.26, 1.44, 21.09], [7.972, 8.148, 25.381], [2.711, 7.967, 21.278], [4.472, 8.146, 25.378], [7.975, 2.894, 25.383], [4.472, 4.263, 23.91], [6.224, 5.382, 23.619], [7.973, 4.27, 23.913], [8.128, 9.942, 18.154], [9.682, 1.14, 19.824], [6.21, 6.371, 19.891], [0.975, 8.146, 25.379], [4.474, 9.517, 23.906], [9.725, 3.961, 19.827], [7.95, 0.027, 20.151], [0.975, 5.705, 25.436], [7.932, 1.506, 21.614], [6.218, 2.856, 23.432], [1.977, 1.607, 19.228], [9.344, 2.817, 16.985], [1.552, 4.753, 16.155], [8.785, 4.841, 13.056], [4.554, 5.571, 17.911], [0.245, 7.599, 17.9], [4.539, 7.245, 16.961], [3.194, 3.283, 17.224], [5.498, 3.348, 17.512], [7.693, 5.173, 17.824], [10.335, 7.987, 13.991], [4.489, 9.247, 21.685], [-0.324, 9.026, 19.632], [7.767, 0.209, 16.556], [0.773, 2.989, 16.387], [4.738, 2.57, 12.934], [9.563, 0.981, 16.369], [2.622, 7.888, 13.58], [2.667, 1.505, 17.43], [6.416, 7.365, 16.769], [4.4, 4.548, 11.915], [7.398, 1.962, 17.264], [6.058, 3.856, 19.694], [8.142, 9.243, 21.73]]}, "notes_on_the_results": {"known_limit": "Where our DFT code holds a lanthanide's 4f shell in the core, it uses pslibrary's PAW files with an added f projector. That projector was set by agreement with VASP, so a repeat in VASP isn't wholly independent. "}, "run_times": ["melt and quench of 2 cells with the learned potential PET-MAD, 64 runs (167 atoms): 2,079 to 9,464 s each on 4 vCPUs (AMD EPYC, Intel Xeon).", "r²SCAN relaxation in our DFT code, 127 runs (167 atoms): 166 to 764 s each on 16 vCPUs (AMD EPYC, Intel Xeon).", "HSE06 single point in our DFT code, 4 runs (167 atoms): 463 to 773 s each on 16 vCPUs (AMD EPYC)."]}